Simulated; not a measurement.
{"formula": "Zn3BeO4", "space_group": "Pmn2_1", "property": "point defect", "of": {"defect": "Zn on Be's site"}, "method": {"name": "HSE06 supercell at one k-point, with the atoms held where r²SCAN left them after a search in PBEsol, and corrected for its size", "program": "VASP 6.6.1, with our DFT code for the band gap and the permittivities, and pydefect 0.10.1 for the correction"}, "notes": ["Charges from +2 to −2 were calculated, in a supercell of 64 atoms whose images lie 9.6 Å apart. There, at one mean-value k-point, away from Γ, VASP relaxed 16 defect structures with PBEsol, and then, with r²SCAN, the best at each charge that the defect held. A relaxation stops, often at its first step in the second functional, once it is predicted to gain under 4 meV more in the first or 8 meV in the second, and that gain is counted. One that runs out of steps may have up to 50 meV left. The size correction (after Kumagai and Oba) uses a static permittivity of 8.3 to 9.0 by axis.", "An electron that might trap itself beside it wasn't sought. Only the nearest neighbours are listed, so longer bonds may be left out.", "The remaining notes are on the crystal's structure and ground state.", "The gap of an oxide of Zn, Cd, In or tetravalent Sn in r²SCAN is often half the real one."], "caution": "Some of these results are doubtful; see the notes after them.", "values": {"host_band_gap_eV": 3.48, "stable_charges": [0], "transition_levels": []}, "structure": {"cell": {"a": 6.163, "b": 5.35, "c": 5.011}, "sites": [["Zn", "2a", 0, 0.1536, 0], ["Zn", "4b", 0.2476, 0.3283, 0.4979], ["Be", "2a", 0, 0.8273, 0.4966], ["O", "2a", 0, 0.1199, 0.6066], ["O", "2a", 0, 0.8229, 0.1689], ["O", "4b", 0.2231, 0.6817, 0.6047]], "relaxed_in": "r²SCAN", "starting_structure": "a calculated one from the Alexandria database"}, "ground_state": {"method": "r²SCAN", "program": "our DFT code", "energy_above_hull_meV_per_atom": 23, "magnetic_order": "none"}, "notes_on_the_results": {"notes": ["VASP then ran HSE06 on two of the defect's structures and on the perfect cell, with the atoms held. Those are the states that were stable in r²SCAN or might become so, and the hybrid hasn't tested any other charge. The valence-band top is the perfect cell's highest level, moved by r²SCAN's step from its k-point to the true top, and the gap of 3.5 eV is HSE06's by our DFT code.", "A carrier is widely spread in the hybrid. In so small a cell its exchange with itself and the size correction then make its level too deep, so that isn't settled.", "A charge of +1 isn't counted, since its last carriers are probably the band's own, which only so small a cell holds near the defect.", "As the Fermi level rises through the gap, the defect's charge seems to go from +1 to 0. (+1/0) isn't settled, and came out 0.01 eV above the valence-band top and 3.47 eV below the conduction-band bottom. No negative state was found to be stable in the gap.", "Counting from the valence-band top, the study from r²SCAN's energies, in the same gap, has no level in the gap.", "At a charge of 0, it has 4 O at 1.93 Å, where Be had 4 O at 1.64 to 1.67 Å. At a charge of +1, with one unpaired electron, it has 4 O at 1.92 Å, where Be had 4 O at 1.64 to 1.67 Å.", "At a charge of +1 a carrier has a wide orbital, which in so small a cell gains up to 0.20 eV too much by exchange with itself, so it may be bound that much less.", "HSE06 often makes so wide a gap too narrow, by a few tenths of an eV or, in the widest, by over 2 eV, so levels may lie further from one edge or both than is given, and one just inside the true gap may be missed.", "The remaining notes are on the crystal's structure and ground state.", "Learned potentials relaxed some other structures of this formula and put them higher, and DFT didn't calculate them, so one may still be lower."], "on_the_method": {"known_error": "This sort of defect wasn't checked systematically, but donors' levels deeper than 0.1 eV were 0.3 eV from measured ones on average, and anion vacancies' 0.5 eV."}}, "run_times": {"this_property": ["Our DFT code, r²SCAN single point (16 atoms, 72 k-points): 12 s on 4 vCPUs (AMD EPYC).", "Our DFT code, HSE06 single point (16 atoms, 64 k-points): 37 s on 16 vCPUs (AMD EPYC).", "Our DFT code, r²SCAN single point with band energies (16 atoms, 108 k-points, bands at 4 k-points): 17 s on 4 vCPUs (AMD EPYC).", "Our DFT code, r²SCAN DFPT Γ-point phonons, permittivity and Born charges with their ground state (16 atoms, 96 k-points, further k-points of its own for the field's response): 62 s on 16 vCPUs (AMD EPYC).", "pydefect, finite-size charge corrections, 18 runs: 2 to 3 s each on 4 vCPUs (AMD EPYC), summing to 49 s.", "Its runs, timed or not, include those on the perfect crystal, and the semilocal search for the defect's structures."]}}